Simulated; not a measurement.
{"formula": "Sr2CuGe2Si", "space_group": "Fmmm", "property": "relaxed structure and formation energy", "method": {"name": "r²SCAN", "program": "dft", "known_error": "On alloys and other crystals with few anions or none in our tests, it missed measured formation enthalpies by 0.05 eV per atom and volumes by 1.5% on average. Its competing phases and elements may have used any of our builds. Put on one zero, their energies agreed within 0.13 meV per atom in nine of ten, but about one magnetic run in fifty ended in another state."}, "notes": ["A learned potential took the relaxation's first steps, and DFT finished it. No distortion of lower symmetry was looked for, except any that an order of spins or orbitals brings, so the crystal may be unstable against one.", "The hull is built from a list of measured and predicted phases of these elements, in the same method. Most of those were relaxed by a learned potential and then loosely by DFT, which in a few left the potential's cell as it was.", "In our tests the cohesive energies of 22 transition metals missed by 0.4 eV per atom on average, and a compound carries its elements' errors in proportion.", "The states at the Fermi level are averaged over about 0.1 eV.", "A label such as Sr1 counts that element's sites, in the structure's order.", "The formation energy is relative to fcc Sr (ferromagnetic in r²SCAN, unlike the real metal; the moments lower that metal by about 8 meV per Sr atom), fcc Cu, diamond Ge and diamond Si.", "Our list of phases has no other structure of this formula, so none was compared."], "values": {"formation_energy_eV_per_atom": -0.591, "energy_above_hull_meV_per_atom": 3, "cohesive_energy_eV_per_atom": 3.91, "band_gap_eV": 0.0, "states_at_fermi_level_per_eV_per_atom": 0.15, "unenhanced_sommerfeld_coefficient_mJ_per_K2_per_mol_of_atoms": 0.35, "density_g_per_cm3": 4.87, "volume_Å3_per_atom": 23.43, "magnetic_order": "none", "dimensions_of_bonding": 3, "is_polar": false, "nearest_neighbours_Å": {"Cu–Si": 2.31, "Cu–Ge": 2.39, "Sr–Ge": 3.32, "Sr–Si": 3.34}, "neighbours": {"Sr1": "4 Ge at 3.32 Å, 4 Cu at 3.33 Å and 4 Si at 3.34 Å", "Sr2": "2 Si at 3.35 Å, 8 Ge (4 at 3.36 and 4 at 3.38 Å) and 2 Cu at 3.43 Å", "Cu": "1 Si at 2.31 Å, 2 Ge at 2.39 Å and 6 Sr (4 at 3.33 and 2 at 3.43 Å)", "Ge": "1 Cu at 2.39 Å, 1 Si at 2.44 Å, 1 Ge at 2.49 Å and 6 Sr (2 at 3.32, 2 at 3.36 and 2 at 3.38 Å)", "Si": "1 Cu at 2.31 Å, 2 Ge at 2.44 Å and 6 Sr (4 at 3.34 and 2 at 3.35 Å)"}, "lowest_mixture_of_other_formulas": [{"formula": "Sr2CuGe3", "space_group": "Fmmm", "share_of_atoms": 0.667, "formation_energy_eV_per_atom": -0.617, "structure_is_from": "Alexandria"}, {"formula": "Sr2CuSi3", "space_group": "Fmmm", "share_of_atoms": 0.333, "formation_energy_eV_per_atom": -0.549, "structure_is_from": "OQMD"}], "energy_above_that_mixture_meV_per_atom": 3}, "structure": {"cell": {"a": 8.344, "b": 9.316, "c": 14.469}, "sites": [["Sr", "8f", 0.25, 0.25, 0.25], ["Sr", "8h", 0, 0.2452, 0], ["Cu", "8i", 0, 0, 0.3291], ["Ge", "16n", 0.2459, 0, 0.4138], ["Si", "8i", 0, 0, 0.1695]], "relaxed_in": "r²SCAN", "before_relaxation": {"source": "a calculated one from the Open Quantum Materials Database", "space_group": "Fmmm", "cell": {"a": 8.408, "b": 9.306, "c": 14.582}, "sites": [["Sr", "8f", 0.25, 0.25, 0.25], ["Sr", "8h", 0, 0.2429, 0], ["Cu", "8i", 0, 0, 0.3302], ["Ge", "16n", 0.2467, 0, 0.4138], ["Si", "8i", 0, 0, 0.1701]]}}, "notes_on_the_results": {"notes": ["The relaxed crystal is itself among the listed phases, one from OQMD.", "No moments survive from a start with parallel spins.", "Its electrons could fill whole bands, but these overlap the next by at least 0.90 eV."]}, "run_times": {"relaxation_and_ground_state": ["The learned potential PET-MAD, first guess at the structure, which DFT may not use (12 atoms): 14 s on 4 vCPUs (AMD EPYC).", "r²SCAN single point, 3 runs (12 atoms): from 11 s (128 k-points, spin-polarised, light settings) to 13 s (32 k-points, spin-polarised) on 4 vCPUs (AMD EPYC), summing to 35 s.", "r²SCAN single point (12 atoms, 360 k-points): 12 s on 16 vCPUs (AMD EPYC).", "r²SCAN relaxation (12 atoms, 147 k-points, 5 steps): 12 s on 16 vCPUs (AMD EPYC).", "r²SCAN single point with band energies (12 atoms, 189 k-points, bands at 136 k-points): 16 s on 16 vCPUs (AMD EPYC).", "Together these used 14 vCPU-minutes."]}}